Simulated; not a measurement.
{"formula": "La3Ag9Zn2", "space_group": "Immm", "property": "orbital make-up of the electronic states", "method": {"name": "r²SCAN, with Löwdin's projections of the states", "program": "our DFT code", "known_error": "In our tests on 61 crystals, our DFT code and VASP agreed within 0.05 eV on a centre and 1 point on a share nine times in ten, but another choice of orbitals often changes a share by 10 to 60% of itself, and typically moves a centre by 0.1 eV, or by 0.3 for an early metal's d and 0.7 for a metal's p."}, "notes": ["Our DFT code projects the states on free atoms' orbitals, made orthogonal by Löwdin's method, and our own script averages over energy, so counts and shares are approximate.", "A shell's centre is the mean energy of the middle 80% of its filled states, over all its element's atoms, and its marks are the means around their 10% and 90% points. Its count includes its share of the bonds, so a formally empty shell has one too.", "In our tests against measurement (in arXiv:1505.05245 and arXiv:2007.11150), r²SCAN put the d states of Zn and Cd 1.6 to 3.2 eV too high.", "Energies are from the Fermi level, and states are counted down to −12 eV, or −17 for La 5d and Zn 3d. A shell may have gaps between its marks, so its centre is a mean and needn't be a level. Weight in a distant band can pull a mark far out, and the centre too.", "Densities of states are of both spins, and are converged to about 5%, except beside narrow peaks and in dips. Those at the Fermi level are averaged over about 0.1 eV, so beside a steep edge they take in its tail.", "The d shell of La is wide enough to take in part of the neighbours' states, so its weight in the filled states and at the Fermi level can be too high.", "The f shell of La is empty in the free atom, so its count is mixed in from other states, and its weight in the filled states and at the Fermi level depends much on the projection."], "caution": "Some of these results are doubtful; see the notes after them.", "structure": {"cell": {"a": 4.649, "b": 9.846, "c": 13.246}, "sites": [["La", "2a", 0, 0, 0], ["La", "4i", 0, 0, 0.3062], ["Ag", "2d", 0.5, 0, 0.5], ["Ag", "8l", 0, 0.2791, 0.1223], ["Ag", "8l", 0, 0.3593, 0.3318], ["Zn", "4h", 0, 0.2077, 0.5]], "relaxed_in": "r²SCAN", "starting_structure": "a calculated one from the Alexandria database"}, "values": {"filled_shells": {"La 5d": {"electrons_per_atom": 2.4, "centre_eV": -2.19, "lower_mark_eV": -5.7, "upper_mark_eV": -0.2}, "La 4f": {"electrons_per_atom": 0.2, "centre_eV": -1.89, "lower_mark_eV": -5.6, "upper_mark_eV": -0.1}, "Ag 4d": {"electrons_per_atom": 9.8, "centre_eV": -5.07, "lower_mark_eV": -6.0, "upper_mark_eV": -4.0}, "Zn 3d": {"electrons_per_atom": 10.0, "centre_eV": -7.52, "lower_mark_eV": -7.6, "upper_mark_eV": -7.0}}, "states_at_the_fermi_level_per_eV_per_atom": 0.54, "mean_states_per_eV_per_atom_in_ranges_from_the_fermi_level": {"−1.5 to 0 eV": 0.4, "−0.3 to 0 eV": 0.53, "0 to 0.3 eV": 0.6, "0 to 1.5 eV": 0.82}, "shares_at_the_fermi_level_percent": {"La 5d": 48, "La 4f": 5, "Ag 4d": 4, "the rest": 42}, "states_at_the_fermi_level_per_eV_per_atom_of_its_element": {"La 5d": 1.2, "La 4f": 0.13, "Ag 4d": 0.037, "Zn 3d": 0.006}}, "ground_state": {"method": "r²SCAN", "program": "our DFT code", "energy_above_hull_meV_per_atom": 49, "magnetic_order": "none"}, "notes_on_the_results": {"notes": ["Within 1.5 eV of the Fermi level the density of states, per eV and atom and averaged over about 0.1 eV, is highest (2.81) at the upper end of that range. Within 1.5 eV of the Fermi level it is lowest (0.31) at −0.70 eV.", "The rest of the states lies in shells that aren't named, such as most elements' outer s, or in no orbital, as between the atoms. At the Fermi level it is so large that the named shells are a poor description. Most metals' empty p shells aren't projected on, so their neighbours' counts and shares take in part of that weight."]}, "run_times": {"this_property": ["Our DFT code, r²SCAN single point with density of states (14 atoms, 9×9×9 k-mesh, 16×16×16 k-mesh for the density of states): 4.9 min on 16 vCPUs (Intel Xeon)."]}}